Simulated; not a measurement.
{"formula": "NaHSO4", "space_group": "P2_1/c", "property": "vacancy", "of": {"defect": "Na vacancy", "charge": 0}, "method": {"name": "r²SCAN supercell, relaxed in a fixed cell", "program": "dft", "known_error": "In 25 pure metals the vacancy's energy was 0.3 eV from the measured one on average and up to 1.1 eV off, and five vacancies other than O's in compounds with a gap were 0.2 to 1.1 eV too low; no alloy or metallic compound was checked, and of magnetic compounds only two oxides, whose O vacancies were 0.3 and 0.9 eV too high."}, "notes": ["It is in a supercell of 112 atoms that repeats every 11.5 Å.", "In the compound the chemical potential of Na is at most its element's, and wherever it is lower, the vacancy costs less by as much.", "Only the neutral defect was calculated, though in a crystal with a gap a charged one may cost less.", "The remaining notes are on the crystal's structure and ground state.", "The gap in r²SCAN is typically 20 to 30% too narrow, by our tests."], "caution": "Some of these results are doubtful; see the notes after them.", "structure": {"cell": {"a": 5.128, "b": 7.522, "c": 9.292, "beta": 113.06}, "sites": [["Na", "4e", 0.0132, 0.0059, 0.2968], ["H", "4e", 0.3885, 0.542, 0.6256], ["S", "4e", 0.4038, 0.2244, 0.0628], ["O", "4e", 0.2291, 0.1237, 0.5607], ["O", "4e", 0.2831, 0.067, 0.1323], ["O", "4e", 0.2983, 0.7447, 0.3349], ["O", "4e", 0.3641, 0.1698, 0.9038]], "relaxed_in": "r²SCAN", "starting_structure": "a calculated one from the Materials Project"}, "values": {"formation_energy_with_its_atom_put_in_its_element_eV": 6.15, "the_same_with_no_atom_moved_eV": 6.35, "element_as": "bcc Na (space group Im-3m)", "change_of_net_moment_muB": 1.0}, "ground_state": {"method": "r²SCAN", "program": "dft", "energy_above_hull_meV_per_atom": 0, "magnetic_order": "none"}, "notes_on_the_results": {"notes": ["Relaxing moves the nearest atoms: 6 O by between 0.02 Å inwards and 0.22 Å outwards.", "The crystal's gap in r²SCAN is 6.46 eV, and the vacancy leaves 1.0 empty states about 0.1 eV above the valence band.", "Many real oxides, nitrides and halides trap a hole on one or two anions beside a cation's vacancy, and a functional without exact exchange tends to spread it. So such a vacancy's empty levels may lie much deeper in the gap, and nothing here shows that it is a shallow acceptor.", "A learned potential (PET-OMat) gave DFT its first guess, and found no other low minimum by pushing the atoms around this vacancy."]}, "run_times": {"this_property": ["The learned potential PET-OMat, relaxations of a supercell with a vacancy (111 atoms, 1 defect position): 6.7 min on 16 vCPUs (AMD EPYC).", "r²SCAN relaxation in a fixed cell, 3 runs (9 k-points): from 63 s (111 atoms, spin-polarised, 5 steps) to 77 s (111 atoms, 6 steps) on 16 vCPUs, summing to 3.4 min.", "r²SCAN single point, 5 runs: from 4 s (28 atoms, 64 k-points) to 1.8 min (111 atoms, 9 k-points, spin-polarised) on 16 vCPUs, summing to 5.5 min.", "r²SCAN single point (28 atoms, 36 k-points): 13 s on 4 vCPUs (Intel Xeon).", "Together these used 4.1 vCPU-hours.", "Its runs, timed or not, include those on the perfect crystal, but not any shared ones behind its element's energy."]}}